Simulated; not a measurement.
{"formula": "Rb2AgBrF3", "space_group": "Amm2", "property": "electric field gradients and quadrupole couplings", "method": {"name": "r²SCAN", "program": "dft", "known_error": "In our tests on 74 crystals, none a known magnet or with a U, 83 quadrupole couplings lay typically 10% from the measured ones, but small ones can be far off, and in four salts with nearly degenerate d orbitals Fe's Mössbauer splittings were mostly 1.6 to 3 times too large."}, "notes": ["The gradients are for atoms at rest. Vzz is the tensor's principal value of largest size. A coupling is the size of eQVzz/h, for the isotope's tabulated quadrupole moment Q (Stone, IAEA, INDC(NDS)-0833, 2021). A site's number counts its element's sites in the structure's order.", "The gradients are those of the magnetic state, whose order, uneven filling of the orbitals or slight distortion can give a site a gradient or an asymmetry that the structure's symmetry forbids. Where it makes a site's atoms differ, the largest is given. An NQR line leaves out the hyperfine field of that order, which would split it.", "The remaining notes are on the crystal's structure and ground state.", "r²SCAN can choose the wrong magnetic order, or give one to a crystal that really has none."], "caution": "The crystal's structure or ground state is in some doubt; see the notes after the results.", "structure": {"cell": {"a": 3.781, "b": 10.711, "c": 8.031}, "sites": [["Rb", "4d", 0, 0.2005, 0], ["Ag", "2b", 0.5, 0, 0.3031], ["Br", "2b", 0.5, 0, 0.6136], ["F", "2b", 0.5, 0, 0.0408], ["F", "4e", 0.5, 0.1939, 0.2828]], "relaxed_in": "r²SCAN", "starting_structure": "a calculated one from the Open Quantum Materials Database"}, "values": {"sites": {"Rb": {"Vzz_1e21_V_per_m2": 3.26, "asymmetry": 0.28, "isotope": "87Rb", "quadrupole_coupling_size_MHz": 10.5, "highest_NQR_line_MHz": 5.33}, "Ag": {"Vzz_1e21_V_per_m2": 5.91, "asymmetry": 0.23}, "Br": {"Vzz_1e21_V_per_m2": 40.8, "asymmetry": 0.1, "Vzz_axis": "along c (towards a neighbouring Ag)", "isotope": "79Br", "quadrupole_coupling_size_MHz": 304, "highest_NQR_line_MHz": 152}, "F1": {"Vzz_1e21_V_per_m2": 9.53, "asymmetry": 0.18}, "F2": {"Vzz_1e21_V_per_m2": 10.9, "asymmetry": 0.16}}}, "ground_state": {"method": "r²SCAN", "program": "dft", "energy_above_hull_meV_per_atom": 26, "magnetic_order": "antiferromagnetic"}, "notes_on_the_results": {"notes": ["By Löwdin's projections, Br's p orbital along the axis of Vzz holds 1.60 electrons, and the two across it 1.95 each on average. These counts move charge from anions to cations, so they compare only between sites with like neighbours, and to about 0.03 electron. In our tests such counts followed large changes of a gradient, but not always those of about 10%.", "The remaining notes are on the crystal's structure and ground state.", "Without a U, the gap in r²SCAN of a compound with moments on an open d shell can be several times too narrow."]}, "run_times": {"this_property": ["r²SCAN single point with electric field gradients (14 atoms, 192 k-points, spin-polarised): 35 s on 16 vCPUs (Intel Xeon).", "r²SCAN single point (14 atoms, 192 k-points, spin-polarised): 55 s on 16 vCPUs (Intel Xeon).", "Together these used 24 vCPU-minutes."]}}